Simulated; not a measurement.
{"material": "Cu(111) on NbC(110) (rock salt structure)", "family": "metal films on conducting carbides and nitrides", "design": {"metal": "Cu(111)", "substrate": "NbC(110)"}, "interface": "Cu(111) on NbC(110) (rock salt structure)", "metal_structure": "fcc", "model": "A clean film on a clean face, at 0 K. It is strained to a common cell with at least six of its atoms to a layer, and never to a smaller one or a multiple of that, even where the two lattices match, so it usually meets the face at many different sites. The work of adhesion is the work to part them, or twice the metal's surface energy if that is less. The contact angle follows from it by the Young–Dupré equation.", "method": "r²SCAN+rVV10 with PAW at 450 eV, in the DFT code. The learned potential PET-MAD searched for the face's reconstruction and the film's placing, and DFT relaxed the lowest that it found, with the ceramic's lower half held and the film's outer layers rigid. There is no dipole correction. Each material's crystal and surface energy, and an insulator's band edges, were calculated once beforehand, and aren't among this design's timed runs.", "check_against_measurements": {"summary": "The work of adhesion was compared with published wetting, mostly read at second hand (Samsonov 1980, Xiao 1996, Nicholas 1998, Frage 2002, and others). Nearly all is of liquid drops, whose works were divided by 0.78, the median ratio of the liquids' measured tensions to the calculated surface energies. Only six pairs on these crystals were scored, too few for a verdict. Changes between Ag, Cu, Co and Ni on TiN were 0.89 J/m² off, against 1.68 for predicting none. The one change of substrate was 2.7 J/m² off, against a single doubtful angle for Co on ZrN, so the least change is supported only for a change of metal. On TiN and TiC, Ag, Cu, Co and Sn came out 0.5 to 1.2 J/m² too high. Pairs that reacted in the laboratory or were disputed were left out, though some are allowed here, such as Co on TiC. The angle was not scored, and the height is unchecked. Those six are all on the rock salt structure. Two that were found later, Cu on Mo₂C and Ag on Ti₂SnC, were missed by 0.1 and 0.2 J/m². The second was calculated to wet fully, so its value is just twice silver's surface energy. The other structures are unchecked, as are films of Sb, Bi and compounds.", "properties": {"work of adhesion": {"bar": "missed, with an error in a change of 1.30 J/m² where at most 0.45 was allowed, on 4 independent changes where 8 were needed", "least_change_taken_as_resolved": "1.5 J/m²"}}}, "work_of_adhesion_J_per_m2": 3.46, "work_to_part_J_per_m2": 3.46, "work_to_part_before_sides_relax_J_per_m2": 3.97, "work_to_part_by_PET_MAD_J_per_m2": 3.04, "given_back_as_sides_relax_J_per_m2": {"film": 0.45, "ceramic": 0.06}, "contact_angle_degrees": 30, "metal_surface_energy_J_per_m2": 1.85, "ceramic_surface_energy_mean_of_both_faces_J_per_m2": 3.48, "first_layer_above_highest_ceramic_atom_angstrom": 1.99, "first_layer_to_nearest_ceramic_atom": {"Cu–Nb": {"least_angstrom": 2.52, "mean_angstrom": 2.82, "film_atoms": 10, "film_atoms_near_the_least": 5, "near_means_within_angstrom": 0.35}, "Cu–C": {"least_angstrom": 1.95, "mean_angstrom": 2.65, "film_atoms": 10, "film_atoms_near_the_least": 5, "near_means_within_angstrom": 0.35}}, "in_the_top_angstrom_of_a_cell_of_the_bare_face": "1 C and 1 Nb", "area_angstrom2": 56.6, "film_principal_strains": [0.0262, 0.0054], "angle_as_laid_between_film_shortest_in_plane_bond_and_face_shortest_repeat_degrees": 0.0, "k_mesh": [6, 2, 1], "structure_relaxed_by_PET_MAD": {"cell_angstrom": [[0.0, 4.475, 0.0], [-12.658, 0.0, 0.0], [0.0, 0.0, 27.209]], "elements": ["Nb", "Nb", "Nb", "Nb", "C", "C", "C", "C", "Nb", "Nb", "Nb", "Nb", "C", "C", "C", "C", "Nb", "Nb", "Nb", "Nb", "C", "C", "C", "C", "Nb", "Nb", "Nb", "Nb", "C", "C", "C", "C", "Nb", "Nb", "Nb", "Nb", "C", "C", "C", "C", "Nb", "Nb", "Nb", "Nb", "C", "C", "C", "C", "Cu", "Cu", "Cu", "Cu", "Cu", "Cu", "Cu", "Cu", "Cu", "Cu", "Cu", "Cu", "Cu", "Cu", "Cu", "Cu", "Cu", "Cu", "Cu", "Cu", "Cu", "Cu", "Cu", "Cu", "Cu", "Cu", "Cu", "Cu", "Cu", "Cu", "Cu", "Cu", "Cu", "Cu", "Cu", "Cu", "Cu", "Cu", "Cu", "Cu"], "positions_angstrom": [[-7.911, 2.238, 5.678], [-4.747, 2.238, 5.678], [-1.582, 2.238, 5.678], [-11.076, 2.238, 5.678], [-7.911, 0.0, 5.5], [-4.747, 0.0, 5.5], [-1.582, 0.0, 5.5], [-11.076, 0.0, 5.5], [-9.494, 0.0, 6.98], [-6.329, 0.0, 6.98], [-3.165, 0.0, 6.98], [-0.0, 0.0, 6.98], [-9.493, 2.238, 7.043], [-6.329, 2.238, 7.043], [-3.164, 2.238, 7.043], [-12.658, 2.238, 7.043], [-7.911, 2.238, 8.652], [-4.747, 2.238, 8.652], [-1.582, 2.238, 8.652], [-11.076, 2.238, 8.652], [-7.911, 0.0, 8.652], [-4.747, 0.0, 8.652], [-1.582, 0.0, 8.652], [-11.076, 0.0, 8.652], [-9.484, 0.002, 10.249], [-6.341, 0.003, 10.249], [-3.172, 0.003, 10.227], [0.007, 0.003, 10.228], [-9.492, 2.236, 10.237], [-6.332, 2.236, 10.237], [-3.176, 2.237, 10.226], [0.01, 2.237, 10.227], [-7.916, 2.235, 11.847], [-4.738, 2.237, 11.88], [-1.586, 2.239, 11.839], [-11.093, 2.237, 11.88], [-7.913, -0.005, 11.892], [-4.731, -0.002, 11.87], [-1.584, -0.001, 11.848], [-11.094, -0.002, 11.87], [-9.522, -0.001, 13.293], [-6.306, -0.0, 13.292], [-3.142, 0.005, 13.286], [-12.686, 0.005, 13.286], [-9.531, 2.231, 13.441], [-6.297, 2.23, 13.439], [-3.146, 2.234, 13.384], [-0.021, 2.235, 13.383], [-6.728, 4.425, 15.789], [-5.492, 2.214, 15.32], [-9.105, 4.426, 15.791], [-7.915, 2.196, 14.703], [-11.592, 4.454, 15.662], [-10.339, 2.215, 15.32], [-14.246, 4.466, 15.601], [-12.906, 2.234, 15.348], [-16.898, 4.455, 15.663], [-15.584, 2.235, 15.349], [-6.651, 1.519, 17.596], [-5.379, 3.684, 17.664], [-9.182, 1.52, 17.597], [-7.916, 3.682, 17.724], [-11.713, 1.52, 17.555], [-10.454, 3.684, 17.664], [-14.245, 1.524, 17.535], [-12.981, 3.715, 17.593], [-16.777, 1.521, 17.555], [-15.509, 3.715, 17.593], [-6.651, 2.951, 19.653], [-5.385, 0.714, 19.653], [-9.182, 2.951, 19.653], [-7.917, 0.714, 19.653], [-11.714, 2.951, 19.653], [-10.448, 0.714, 19.653], [-14.246, 2.951, 19.653], [-12.98, 0.714, 19.653], [-16.777, 2.951, 19.653], [-15.512, 0.714, 19.653], [-6.651, 4.443, 21.709], [-5.385, 2.205, 21.709], [-9.182, 4.443, 21.709], [-7.917, 2.205, 21.709], [-11.714, 4.443, 21.709], [-10.448, 2.205, 21.709], [-14.246, 4.443, 21.709], [-12.98, 2.205, 21.709], [-16.777, 4.443, 21.709], [-15.512, 2.205, 21.709]]}, "structure_relaxed_by_DFT": {"cell_angstrom": [[0.0, 4.475, 0.0], [-12.658, 0.0, 0.0], [0.0, 0.0, 27.209]], "elements": ["Nb", "Nb", "Nb", "Nb", "C", "C", "C", "C", "Nb", "Nb", "Nb", "Nb", "C", "C", "C", "C", "Nb", "Nb", "Nb", "Nb", "C", "C", "C", "C", "Nb", "Nb", "Nb", "Nb", "C", "C", "C", "C", "Nb", "Nb", "Nb", "Nb", "C", "C", "C", "C", "Nb", "Nb", "Nb", "Nb", "C", "C", "C", "C", "Cu", "Cu", "Cu", "Cu", "Cu", "Cu", "Cu", "Cu", "Cu", "Cu", "Cu", "Cu", "Cu", "Cu", "Cu", "Cu", "Cu", "Cu", "Cu", "Cu", "Cu", "Cu", "Cu", "Cu", "Cu", "Cu", "Cu", "Cu", "Cu", "Cu", "Cu", "Cu", "Cu", "Cu", "Cu", "Cu", "Cu", "Cu", "Cu", "Cu"], "positions_angstrom": [[-7.911, 2.238, 5.678], [-4.747, 2.238, 5.678], [-1.582, 2.238, 5.678], [-11.076, 2.238, 5.678], [-7.911, 0.0, 5.5], [-4.747, 0.0, 5.5], [-1.582, 0.0, 5.5], [-11.076, 0.0, 5.5], [-9.494, 0.0, 6.98], [-6.329, 0.0, 6.98], [-3.165, 0.0, 6.98], [-0.0, 0.0, 6.98], [-9.493, 2.238, 7.043], [-6.329, 2.238, 7.043], [-3.164, 2.238, 7.043], [-12.658, 2.238, 7.043], [-7.911, 2.238, 8.652], [-4.747, 2.238, 8.652], [-1.582, 2.238, 8.652], [-11.076, 2.238, 8.652], [-7.911, 0.0, 8.652], [-4.747, 0.0, 8.652], [-1.582, 0.0, 8.652], [-11.076, 0.0, 8.652], [-9.491, -0.005, 10.258], [-6.331, -0.007, 10.258], [-3.171, -0.004, 10.251], [0.007, -0.004, 10.251], [-9.491, 2.234, 10.23], [-6.332, 2.232, 10.23], [-3.172, 2.235, 10.227], [0.008, 2.235, 10.227], [-7.912, 2.235, 11.862], [-4.74, 2.237, 11.865], [-1.583, 2.24, 11.822], [-11.084, 2.237, 11.865], [-7.911, -0.003, 11.857], [-4.734, -0.001, 11.844], [-1.582, 0.001, 11.823], [-11.088, -0.001, 11.844], [-9.515, -0.002, 13.265], [-6.308, -0.002, 13.265], [-3.141, 0.006, 13.267], [-12.682, 0.006, 13.267], [-9.503, 2.234, 13.439], [-6.32, 2.234, 13.439], [-3.154, 2.238, 13.386], [-0.011, 2.238, 13.386], [-6.721, 4.411, 15.752], [-5.471, 2.202, 15.26], [-9.109, 4.41, 15.753], [-7.913, 2.179, 14.748], [-11.596, 4.444, 15.634], [-10.357, 2.201, 15.258], [-14.242, 4.46, 15.57], [-12.925, 2.231, 15.318], [-16.891, 4.444, 15.633], [-15.561, 2.231, 15.318], [-6.653, 1.513, 17.535], [-5.375, 3.666, 17.611], [-9.176, 1.513, 17.535], [-7.914, 3.666, 17.666], [-11.71, 1.508, 17.508], [-10.454, 3.666, 17.611], [-14.244, 1.51, 17.494], [-12.981, 3.691, 17.547], [-16.778, 1.508, 17.508], [-15.506, 3.692, 17.546], [-6.649, 2.949, 19.587], [-5.383, 0.711, 19.587], [-9.181, 2.949, 19.587], [-7.915, 0.711, 19.587], [-11.712, 2.949, 19.587], [-10.446, 0.711, 19.587], [-14.244, 2.949, 19.587], [-12.978, 0.711, 19.587], [-16.776, 2.949, 19.587], [-15.51, 0.711, 19.587], [-6.649, 4.441, 21.643], [-5.383, 2.203, 21.643], [-9.181, 4.441, 21.643], [-7.915, 2.203, 21.643], [-11.712, 4.441, 21.643], [-10.446, 2.203, 21.643], [-14.244, 4.441, 21.643], [-12.978, 2.203, 21.643], [-16.776, 4.441, 21.643], [-15.51, 2.203, 21.643]]}, "run_times": ["search of a film's placings with PET-MAD (88 atoms): 52 s on 16 vCPUs (AMD EPYC).", "r²SCAN+rVV10 relaxation of a slab, 5 runs (40 to 88 atoms): 54 to 880 s each on 16 vCPUs (Intel Xeon)."]}